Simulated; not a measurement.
{"formula": "Cs4Au6S5", "space_group": "P31m", "property": "lattice thermal conductivity", "of": {"temperature_K": 600}, "method": {"name": "the phonons' Boltzmann equation with three-phonon, four-phonon and isotope scattering, and wave-like tunnelling between branches, on forces from r²SCAN+rVV10", "program": "The DFT code, phono3py 4.13 and FourPhonon 1.3, with our own scripts for the force constants", "known_error": "In our tests near 300 K, some in PBEsol, crystals that were too anharmonic for this method or had imaginary modes came out at 0.3 to 4 times the measured value."}, "notes": ["An element's sites are numbered in the order in which the structure lists them.", "Wavevectors q are in the reciprocal axes of the conventional cell.", "The values leave out spin–orbit coupling.", "The remaining notes are on the crystal's structure and ground state.", "The gap in r²SCAN+rVV10 is typically 20 to 30% too narrow, by our tests.", "With spin–orbit coupling a gap in r²SCAN+rVV10 is usually too narrow, so it needn't be nearer the real one than the gap without."], "caution": "Some of these results are doubtful; see the notes after them.", "values": {"conductivity_W_per_m_K": null}, "structure": {"cell": {"a": 10.245, "c": 5.195}, "sites": [["Cs", "1a", 0, 0, 0], ["Cs", "3c", 0.3987, 0, 0.2852], ["Au", "6d", 0.1703, 0.7166, 0.7622], ["S", "2b", "1/3", "2/3", 0.9953], ["S", "3c", 0.7509, 0, 0.5215]], "relaxed_in": "r²SCAN+rVV10", "starting_structure": "a measured one from the Crystallography Open Database"}, "ground_state": {"method": "r²SCAN+rVV10", "program": "dft", "energy_above_hull_meV_per_atom": 0, "magnetic_order": "none"}, "notes_on_the_results": {"notes": ["The conductivity isn't settled, since in displacements as large as thermal motion's at 600 K the cubic forces are 33.2% of the harmonic ones, and we trust force constants of the lattice at rest only up to 30%. The fitted force constants give no imaginary phonon.", "Its phonons' widths are on average 10.4% of their frequencies, where we trust this perturbation theory only up to 8%. Without four-phonon scattering, whose calculated rates are unsure once they are so high, the mean width would be 4.5%. The solution itself came to 0.32 W/(m K), as a mean over directions. That and the figures below may be far off, and count as no values. In our tests, crystals that were too anharmonic mostly came out at 0.4 to 0.9 times their measured conductivities, but CuI at 4 times. The force constants were fitted to the forces in 92 randomly displaced supercells, with Born charges found by perturbation theory with r²SCAN.", "By direction, the solution came to 0.35 W/(m K) in the plane of a and b, and 0.24 along c.", "The heat capacity is 1.30 MJ/(m³ K). In displacements as large as classical thermal motion's, the cubic forces are 33% of the harmonic ones. The strongest bonds set that figure, which says little of a loosely held atom. Over all the modes, most of which carry little heat, the phonons' widths are on average 10.4% of their frequencies, and would be 4.5% without four-phonon scattering. Four-phonon collisions make 25% of the scattering of those that carry the heat.", "Half of the heat is carried by phonons below 17 cm⁻¹, and nine tenths below 39, in a spectrum that reaches 357 and whose widest gap runs from 136 to 303. Half is carried by free paths of over 4.8 nm, in modes that hold 1.3% of the heat capacity. Half is carried by phonons that are faster than 1.1 km/s, and half by those that live longer than 4.0 ps. These medians follow whichever modes still carry the heat, so more scattering can raise them.", "By frequency, in steps of 10 cm⁻¹ from zero, the shares of the heat are 20, 38, 24, 8, 3 and 3%, with 4% above 60. By branch, counted from the lowest at each wavevector, the first 6 carry 26, 26, 20, 4, 5 and 4%, and the other 39 together 14%.", "These are the 8 modes with the largest shares of the heat on this mesh of 539 wavevectors, each with its number of equivalent wavevectors, its frequency, speed and lifetime, and their joint share: branch 2 at q = (1/7, 0, 1/11), ×12, 9 cm⁻¹, 1.6 km/s, 11 ps, 5.0%; branch 3 at q = (1/7, 0, 0), ×6, 11 cm⁻¹, 2.0 km/s, 10 ps, 4.1%; branch 1 at q = (1/7, 0, 1/11), ×12, 6 cm⁻¹, 0.85 km/s, 30 ps, 4.0%; branch 3 at q = (1/7, 0, 1/11), ×12, 17 cm⁻¹, 2.1 km/s, 4.7 ps, 3.7%; branch 3 at q = (0, 0, 1/11), ×2, 10 cm⁻¹, 1.6 km/s, 21 ps, 2.3%; branch 1 at q = (1/7, 0, 2/11), ×12, 11 cm⁻¹, 1.2 km/s, 11 ps, 2.2%; branch 2 at q = (1/7, 0, 0), ×6, 8 cm⁻¹, 1.5 km/s, 11 ps, 2.2%; branch 1 at q = (1/7, 0, 0), ×6, 5 cm⁻¹, 0.85 km/s, 28 ps, 2.0%. The modes nearest Γ also stand for the longer waves that the mesh misses, so their shares, and those of the lowest frequencies, depend on the mesh. The four-phonon rates are sampled at random, so the lifetime and share of a mode that is scattered mostly that way can be far off.", "It would be 19% higher without four-phonon scattering, the same with one isotope of each element, and 1% higher by relaxation times. Tunnelling between modes gives 47% of it, or 0.15 W/(m K), which is left out of the shares of the heat above. Our own correction for the longest sound waves, which phono3py's mesh samples poorly, gives 6% of the conductivity. In grains of 100 nm, whose walls scatter every phonon, it is 0.30 W/(m K), or 94% as much. That includes 0.15 W/(m K) of tunnelling, which was calculated again with the walls' scattering added to the modes' widths. Of the heat in those grains, tunnelling aside, half is carried below 19 cm⁻¹ and nine tenths below 41, and the lowest three branches carry 70%. With tunnelling, the conductivity within such a grain is 0.34 W/(m K) along a, 0.34 along b and 0.23 along c. Tunnelling isn't calculated again for the mean values without four-phonon scattering and with one isotope of each element, but is held at 0.15 W/(m K).", "By the fitted force constants, the lowest optical mode at Γ is 29 cm⁻¹, with 48% of its kinetic energy on Cs (28% on Cs1 and 20% on Cs2), 41% on Au and 11% on S; and the lowest mode of the waves that double the cell, at M, is 14 cm⁻¹, with 70% of its kinetic energy on Au and 20% on Cs (20% on Cs2). Under 40 cm⁻¹ the fit can be off by tens of cm⁻¹, and can hide a weak instability. A mode can be low because its atoms are heavy, so these shares needn't show which atom is held most loosely.", "At 600 K its phonons are strongly damped. Heat then also shifts their frequencies, which is left out, and can change the value by a third or more.", "A separate calculation of its harmonic spectrum, by frozen waves, found no imaginary mode at its own wavevectors."]}, "run_times": {"this_property": ["Drawing of randomly displaced supercells: 1 s on 4 vCPUs (AMD EPYC).", "r²SCAN+rVV10 single point, 96 runs: from 11 s (45 atoms, 4 k-points) to 45 s (75 atoms, 9 k-points) on 16 vCPUs (AMD EPYC), summing to 36 min.", "r²SCAN DFPT permittivity and Born charges with their ground state (15 atoms, 54 k-points, further k-points of its own for the field's response): 42 s on 16 vCPUs (AMD EPYC).", "phono3py and FourPhonon, phonon Boltzmann transport with three-phonon scattering and randomly sampled four-phonon processes, after a fit of force constants to given forces (15 atoms, 539 three-phonon q-points): 5.7 min on 16 vCPUs (AMD EPYC).", "Together these used 11 vCPU-hours."]}}